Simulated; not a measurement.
{"formula": "Ti3PSe3", "space_group": "I4_132", "property": "band gap", "method": {"name": "HSE06, without phonons or spin–orbit coupling, but for the values that name the coupling", "program": "dft", "known_error": "In our tests on 27 semiconductors to which it gave under 1 eV, HSE06 missed the measured gap by 0.2 eV on average."}, "notes": ["HSE06's band edges were sought on its k-mesh, at points where the ground state's bands lie at or near their edges, and where its own levels pointed to a narrower gap. So a place that symmetry doesn't fix is usually taken from those bands, and is only rough.", "The change that spin–orbit coupling makes to the gap is from HSE06 made self-consistent with it.", "Coordinates of k are in the reciprocal axes of the conventional cell."], "values": {"band_gap_eV": 0.22, "gap_type": "indirect", "valence_top_at": "near k = (0.33, 0.33, 0)", "conduction_bottom_at": "near k = (0.6, 0.4, 0.4)", "least_direct_gap_eV": 0.36, "least_direct_gap_at": "N", "band_gap_with_spin_orbit_eV": 0.18, "valence_top_with_spin_orbit_at": "near k = (0.33, 0, 0)", "least_direct_gap_with_spin_orbit_eV": 0.36}, "structure": {"cell": {"a": 10.186}, "sites": [["Ti", "24g", 0.125, 0.1128, 0.3628], ["P", "8a", 0.125, 0.125, 0.125], ["Se", "24h", 0.125, 0.3766, 0.8734]], "relaxed_in": "r²SCAN", "starting_structure": "a calculated one from the Alexandria database"}, "ground_state": {"method": "r²SCAN", "program": "dft", "energy_above_hull_meV_per_atom": 19, "band_gap_eV": 0.0, "magnetic_order": "none"}, "run_times": {"this_property": ["HSE06 single point with band energies, 2 runs (28 atoms, 3×3×3 k-mesh): 81 s (bands at 5 k-points) and 2.3 min (bands at 6 k-points) on 32 vCPUs (Intel Xeon).", "HSE06 single point with band energies, 3 runs (28 atoms, 2×2×2 k-mesh): from 26 s (bands at 4 k-points) to 1.7 min (bands at 5 k-points) on 16 vCPUs, summing to 3.7 min.", "HSE06 single point, 2 runs (28 atoms): 25 s (2×2×2 k-mesh) and 96 s (3×3×3 k-mesh) on 16 vCPUs (Intel Xeon).", "r²SCAN+SOC single point with band energies (28 atoms, 4×4×4 k-mesh, with a search for the band edges over many further k-points): 80 s on 16 vCPUs (Intel Xeon).", "HSE06+SOC single point with band energies, 2 runs (28 atoms, 3×3×3 k-mesh): 54 min (bands at 3 k-points) and 58 min (bands at 5 k-points) on 8 vCPUs (Intel Xeon).", "Together these used 19 vCPU-hours."]}}